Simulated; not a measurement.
{"material": "amorphous B₃₇H₃₀N₂₅C₈ at 2.038 g/cm³", "nominal_atomic_percent": {"B": 37.0, "C": 8.0, "H": 30.0, "N": 25.0}, "how_its_cells_were_made": "Learned potentials (NEPs) cooled 6 melts of about 125 atoms (starting temperature 3700 to 4000 K) at 8.2 to 540 K/ps, at the stated density. Of several coolings of each, the amorphous one of lowest energy was annealed by the learned potential PET-MAD. The amorphous ones were 6 from NEP89. VASP, in r²SCAN+rVV10 without spin, then relaxed each glass's atoms at 0 K. Springs hindered gas molecules from forming while it was hot. The density is an input. So fast a quench leaves far more dangling bonds than a real film has, and the composition may really crystallise or unmix.", "cell": "Number 6 of 6. One cell's values scatter about the glass's.", "atoms_in_the_cell": {"B": 47, "C": 10, "H": 39, "N": 32}, "structure": {"method": "A learned potential's quench, last relaxed in r²SCAN+rVV10 by our DFT code.", "cubic_cell_side_angstrom": 9.687, "positions_angstrom": {"B": [[9.52, 5.53, 1.91], [1.45, 4.46, 9.63], [9.08, 5.54, 6.06], [1.53, 9.13, 5.81], [5.11, 5.53, 1.77], [3.0, 3.16, 6.12], [6.82, 3.2, 4.04], [8.83, 0.23, 5.9], [3.39, 4.37, 0.64], [8.27, 2.77, 6.16], [2.27, 7.61, 3.84], [3.12, 5.1, 7.58], [8.62, 5.27, 8.46], [6.23, 5.76, 9.39], [7.73, 4.46, 5.7], [0.53, 9.37, 3.5], [7.16, 3.41, 8.36], [0.78, 4.5, 6.66], [4.28, 7.48, 5.14], [5.99, 9.34, 7.25], [4.27, 9.63, 2.61], [6.57, 9.21, 2.19], [3.65, 0.21, 0.21], [5.63, 3.01, 6.27], [5.43, 5.31, 4.74], [2.19, 5.54, 2.42], [0.95, 1.83, 6.12], [7.48, 5.64, 3.38], [8.18, 1.11, 3.36], [7.77, 8.38, 4.14], [0.57, 4.26, 3.8], [7.42, 7.5, 8.27], [9.55, 2.88, 8.45], [4.63, 1.91, 4.0], [3.66, 4.12, 3.25], [9.43, 4.01, 5.31], [0.93, 7.65, 1.63], [4.96, 7.82, 0.89], [4.64, 8.41, 8.18], [8.7, 3.46, 2.6], [4.75, 9.15, 5.05], [2.38, 2.31, 9.34], [0.66, 3.41, 2.11], [2.88, 5.32, 4.89], [6.56, 1.13, 5.43], [2.75, 0.56, 4.78], [3.69, 2.16, 1.73]], "C": [[2.27, 2.05, 5.23], [4.26, 2.8, 6.97], [7.28, 9.38, 0.83], [2.72, 5.2, 9.12], [6.45, 2.4, 9.33], [6.92, 3.56, 6.83], [5.17, 8.45, 2.31], [1.11, 8.89, 0.74], [0.1, 2.99, 6.62], [0.12, 5.63, 7.55]], "H": [[3.82, 7.95, 7.42], [5.48, 6.03, 2.81], [5.84, 7.18, 7.06], [0.45, 1.74, 3.65], [0.12, 5.5, 3.29], [2.86, 6.25, 9.41], [7.2, 1.63, 9.43], [7.54, 4.73, 1.41], [5.91, 4.63, 9.16], [0.65, 6.58, 7.63], [4.16, 5.6, 7.29], [7.7, 8.37, 0.72], [1.4, 2.49, 2.14], [8.14, 0.37, 0.82], [2.29, 0.47, 8.29], [4.33, 3.31, 7.93], [8.9, 7.79, 5.76], [6.35, 7.06, 5.39], [8.15, 7.24, 2.55], [4.8, 9.65, 7.75], [0.19, 9.19, 0.24], [4.19, 1.74, 7.22], [9.38, 6.41, 5.3], [9.18, 1.72, 8.56], [9.29, 2.94, 1.49], [6.31, 2.82, 0.64], [1.79, 8.56, 9.64], [5.52, 1.93, 9.02], [9.64, 8.45, 3.06], [1.66, 8.1, 6.39], [5.31, 7.76, 3.14], [2.85, 9.67, 6.01], [8.36, 8.21, 8.06], [8.91, 7.01, 0.54], [6.73, 0.37, 7.84], [1.89, 2.61, 4.38], [5.72, 4.48, 1.66], [1.54, 0.09, 1.2], [6.66, 9.55, 9.66]], "N": [[7.5, 6.21, 8.82], [9.6, 0.93, 3.38], [1.78, 9.08, 4.21], [8.41, 8.61, 5.4], [5.42, 6.49, 0.61], [5.77, 0.01, 5.84], [4.33, 8.66, 9.59], [2.35, 4.56, 6.38], [3.61, 5.03, 1.96], [7.93, 1.35, 5.73], [9.49, 6.85, 1.35], [7.74, 2.53, 3.17], [3.77, 0.74, 1.56], [3.33, 2.96, 0.6], [7.33, 9.58, 3.37], [6.08, 7.91, 7.75], [2.05, 4.69, 3.71], [0.54, 0.45, 6.24], [5.44, 6.62, 5.32], [5.82, 2.33, 4.81], [4.05, 2.72, 2.99], [1.23, 3.12, 9.08], [1.89, 7.04, 2.59], [4.21, 4.67, 4.53], [8.17, 4.85, 2.22], [1.03, 4.71, 1.41], [4.16, 0.46, 4.06], [7.68, 7.04, 3.45], [6.79, 4.69, 4.34], [3.02, 6.86, 4.83], [2.81, 0.98, 8.99], [8.48, 3.9, 8.85]]}}, "density": {"method": "It's an input.", "g_per_cm3": 2.04}, "pressure": {"method": "The static pressure at that density, in r²SCAN+rVV10 by our DFT code.", "known_error": "It was within 1.5 GPa of VASP's in 19 films. It depends on the quench, and isn't a prediction of a deposited film's stress.", "gpa": 1.7}, "thermal_conductivity": {"method": "Calculated by the harmonic theory of Allen and Feldman, in r²SCAN+rVV10 without spin, by our plane-wave PAW DFT code. That relaxed the cell's atoms again at its volume, to 0.003 eV/Å, and found its force constants by perturbation theory, at 500 eV and the k-point (¼, ¼, ¼). They were interpolated to 4×4×4 wavevectors, with the long-ranged forces of the Born charges. A mode's diffusivity sums its couplings to the others by the heat flux, and we gave that sum's delta function a Gaussian's standard deviation of 2.2 meV, which is four spacings of the lower half of the modes. The modes have Bose–Einstein statistics, and the structure is frozen at every temperature. Anharmonicity, the long free paths of sound waves, any electrons' heat and a film's interfaces are left out.", "known_error": "It failed its check, and can read far too low. For 17 films of silicon nitride, silicon and carbon at room temperature, it gave a median 0.7 of the measured value, and 0.4 to 1.0 for eight in ten. It told them apart no better than one constant does. Hydrogenated silicon came out at a third of the measured value, and a bulk diamond-like carbon at under a tenth. Three carbon films read 0.8 to 1.5 at room temperature, and 0.4 to 0.9 at 100 K.", "cautions": ["Some of these results are doubtful; see the notes after them."], "at_300_k_w_per_m_k": 1.14, "along_x_y_and_z_at_300_k_w_per_m_k": [1.18, 1.4, 0.834], "by_temperature_w_per_m_k": {"100 K": 0.361, "150 K": 0.595, "200 K": 0.806, "250 K": 0.987, "300 K": 1.14, "400 K": 1.37, "500 K": 1.52, "600 K": 1.63}, "notes_on_the_results": {"cautions": ["In this cell, halving or doubling the Gaussian changes the value at 100 K by 16%."]}}, "dielectric_response": {"method": "Perturbation theory in r²SCAN+rVV10 by our DFT code, on a shifted 2×2×2 mesh, with the ions' part from the harmonic modes at Γ. One soft mode can dominate that part in a cell.", "known_error": "These weren't checked against measurements, and defect levels in a quenched cell's gap can inflate them. In 16 cells the electronic constant was a median 7% above that of a method in VASP, and the static one 11%.", "electronic_dielectric_constant": 4.39, "static_dielectric_constant": 6.82, "mean_born_charges_e": {"B": 1.69, "C": -1.27, "H": -0.04, "N": -2.03}}, "notes_on_the_results": {"remarks": ["The cells together hold free molecules, which a real film might lose: 1 H2."]}, "run_times": ["r²SCAN+rVV10 relaxation, perturbation theory with a field and Allen–Feldman sums in our DFT code (128 atoms): 597 s on 16 vCPUs (AMD EPYC)."]}